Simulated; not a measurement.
{"formula": "GaAlAs2", "space_group": "P-4m2", "property": "a dopant's or impurity's charge states, levels and formation energy", "of": {"defect": "Be on Al's site"}, "series": ["Guests on Al's site in GaAlAs2 (P-4m2)", "Be on Al's site in different crystals"], "results": {"r²SCAN": {"method": {"name": "r²SCAN supercell at one k-point, searched from several starting structures in PBEsol, corrected for its size, and set against HSE06's band edges, with the energies of the states that are stable or nearly so from a larger supercell of 96 atoms at four k-points", "program": "VASP 6.6.1 for the supercells and the alignment of the band edges, and our DFT code for the host's permittivities, gap in HSE06 and competing phases, with our own scripts for the search, the relaxations and the size correction", "known_error": "As it's run here, 23 levels of single acceptors were 0.20 eV from measured ones on average, or 48% of their mean depth, and mostly too deep. It gave no value for 1 more, which may be the harder ones. The tests of the method as it's run here weren't blind: the calculation, and our rules for which values count, were refined after results on those cases had been seen, though nothing was fitted to them. With earlier builds and no larger supercell, a blind test missed our pass mark on 15 acceptors, whose depths were 0.20 eV from measured ones on average (75% of the mean depth), and mostly too large. Formation energies were checked only for 8 interstitial 3d metals in Si, and were 0.43 eV (16%) from measured ones on average, and mostly too low.", "formation_energies": "They are VASP's, all shifted by under 0.01 eV, which is our DFT code's difference from it on single points at a charge of −1, each with its own elements. That is because VASP's PAW files here are lighter."}, "values": {"host_band_gap_in_HSE06_eV": 1.85, "stable_charges": [0, -1], "transition_levels": [{"charges": "0/-1", "rests_on": "a hydrogen-like model with r²SCAN's band mass", "above_valence_band_eV": 0.04, "below_conduction_band_eV": 1.81, "kind": "shallow acceptor"}], "formation_energy_with_fermi_level_at_valence_band_top_eV": {"0": 0.76, "-1": 0.8}, "formation_energy_with_fermi_level_in_mid_gap_eV": -0.12, "growth_for_these_energies": {"favours_the_defect": "most", "chemical_potentials_from_elements_at_0_K_eV": {"Be": -0.1, "Al": -0.94}, "in_equilibrium_with": ["solid Be₃As₂ from our own calculations", "solid BeAs₂ (structure by analogy)", "solid AlAs from the Materials Project"]}}, "bader_charges": {"method": "Bader's partition of r²SCAN's density in our DFT code, on VASP's structures and spins, in units of e. They are usually much smaller than formal charges.", "by_the_cell's_charge": {"−1": {"guest": 1.58, "atom_that_it_replaces": 2.11, "nearest_neighbours": [{"element": "As", "count": 4, "mean_charge": -1.37, "in_the_perfect_crystal": -1.45}]}}}, "second_code": {"method": "Our DFT code repeated the stable states in r²SCAN as single points on VASP's structures and spins, with its own PAW files and its own energies of the elements. It then searched each for a lower electronic state, with the spin free and the atoms held. The structures, the band edges, any change in a larger supercell and any hydrogen-like estimate are taken from the first calculation, so those aren't checked.", "formation_energy_from_the_elements_in_mid_gap": {"VASP_eV": 0.72, "dft_eV": 0.72, "difference_as_percent": 0.6}, "search_by_charge": {"−1": "It found no state more than 0.05 eV lower."}}}, "HSE06": {"method": {"name": "HSE06 supercell at one k-point, with the atoms relaxed from where r²SCAN left them after a search in PBEsol, and corrected for its size, with r²SCAN's changes of energy in a larger supercell of 96 atoms at four k-points", "program": "Our DFT code, after the semilocal runs in VASP 6.6.1, with our own scripts for the search, the relaxations and the size correction", "known_error": "As it's run here, 22 levels of single acceptors were 0.12 eV from measured ones on average, or 29% of their mean depth. It gave no value for 2 more, which may be the harder ones. The tests of the method as it's run here weren't blind: the calculation, and our rules for which values count, were refined after results on those cases had been seen, though nothing was fitted to them."}, "values": {"host_band_gap_eV": 1.85, "stable_charges": [0, -1], "transition_levels": [{"charges": "0/-1", "rests_on": "a hydrogen-like model with r²SCAN's band mass", "above_valence_band_eV": 0.04, "below_conduction_band_eV": 1.81, "kind": "shallow acceptor"}]}}, "DD-RSH-CAM": {"method": {"name": "DD-RSH-CAM supercell at one k-point, with the atoms relaxed from where r²SCAN left them after a search in PBEsol, and corrected for its size, with r²SCAN's changes of energy in a larger supercell of 96 atoms at four k-points", "program": "Our DFT code, after the semilocal runs in VASP 6.6.1, with our own scripts for the search, the relaxations and the size correction", "known_error": "As it's run here, 20 levels of single acceptors were 0.53 eV from measured ones on average, or 122% of their mean depth, and mostly too deep. We count that as a miss. It gave no value for 4 more, which may be the harder ones. The tests of the method as it's run here weren't blind: the calculation, and our rules for which values count, were refined after results on those cases had been seen, though nothing was fitted to them."}, "values": {"host_band_gap_eV": 2.01, "stable_charges": [0, -1], "transition_levels": [{"charges": "0/-1", "rests_on": "a hydrogen-like model with r²SCAN's band mass", "above_valence_band_eV": 0.04, "below_conduction_band_eV": 1.98, "kind": "shallow acceptor"}]}}}, "agreement": "The functionals r²SCAN, HSE06 and DD-RSH-CAM agree that this defect can turn negative (an acceptor level), and that it is stable at a charge of 0 and −1. A level counts here however deep it is, and needn't dope the crystal. The one level that can be compared is (0/−1): r²SCAN, HSE06 and DD-RSH-CAM make it shallow by the same hydrogen-like model, and differ by under 1% of the gap. These results aren't independent: the hybrids start from r²SCAN's structures and spins, or from each other's, and try no other charge, and r²SCAN takes HSE06's band edges.", "formation_energy_from_the_elements_in_mid_gap": {"about": "The guest comes from its element at 0 K, and any atom that it replaces returns to its own, so no compound limits their chemical potentials. The Fermi level is in the middle of HSE06's gap, and each method has its own lowest charge there. The elements have r²SCAN's structures and magnetic orders in each method, but for weak moments and moves worth under 0.05 eV, and any change that r²SCAN found in a larger supercell is added in each. Unless it's noted otherwise, the r²SCAN and rev-vdW-DF2 values are VASP's, shifted by our DFT code's difference from it on single points in r²SCAN. The HSE06 value comes from the same code and supercells as its levels, with no dispersion forces. The rev-vdW-DF2 value comes from single points in VASP on r²SCAN's structures and spins, at each charge within 0.5 eV of the lowest in r²SCAN. HSE06's and rev-vdW-DF2's formation energies haven't been checked against measurements.", "r²SCAN": {"program": "VASP, shifted towards our DFT code", "charge": -1, "energy_eV": 0.72}, "HSE06": {"program": "our DFT code", "charge": -1, "energy_eV": 0.73, "by_charge_with_fermi_level_at_valence_band_top_eV": {"−1": 1.65}}, "rev-vdW-DF2": {"program": "VASP, shifted towards our DFT code", "charge": -1, "energy_eV": 0.48}, "agreement": {"on_the_sign": "they agree", "spread_eV": 0.25, "spread_as_percent_of_the_mean_size": 39}}, "explaining_quantities": {"about": "These are for the first supercell, and the charges that came out stable, except those whose energy is only an estimate. Each functional relaxes from the last one's structure, and stops once it's predicted to gain under 8 meV more (16 in r²SCAN, after its first step), so distances may be a few hundredths of an Å off its own minimum, or still the last one's. One k-point can split bonds that should be equal, by as much as 6% for a soft centre in a narrow gap, and so a splitting of that size doesn't show a real distortion. A guest's move off its site may be false too. Orbitals are Kohn–Sham ones at the supercell's one k-point, which misses the band edges, and count from that functional's own valence-band top with no correction for the cell's charge, so they aren't transition levels. The nearest atoms needn't all be bonded.", "host_band_edges_on_r²SCAN's_structure_with_the_mean_potentials_aligned": {"r²SCAN": {"valence_band_top_eV": 0.0, "conduction_band_bottom_eV": 1.45}, "HSE06": {"valence_band_top_eV": -0.2, "conduction_band_bottom_eV": 1.65}}, "host_static_permittivity_in_r²SCAN_principal_values": [11.8, 11.8, 11.8], "r²SCAN": {"moments_and_shares": "within VASP's atomic spheres", "nearest_atoms_of_the_replaced_atom_Å": {"As": [2.45, 2.45, 2.46, 2.45]}, "by_charge": {"-1": {"no_atom_moved_in_this_functional": true, "nearest_atoms_Å": {"As": [2.28, 2.28, 2.29, 2.29]}, "guest_off_its_site_Å": 0.01, "largest_move_of_a_host_atom_Å": 0.18, "the_cell's_moment_μB": 0, "highest_filled_orbital": {"eV": -0.02, "percent_on_the_guest": 1}, "lowest_empty_orbital": {"eV": 2.18, "percent_on_the_guest": 0}}}}, "HSE06": {"moments_and_shares": "Hirshfeld's and Voronoi's, in our DFT code", "nearest_atoms_of_the_replaced_atom_Å": {"As": [2.45, 2.45, 2.46, 2.45]}, "by_charge": {"-1": {"no_atom_moved_in_this_functional": true, "nearest_atoms_Å": {"As": [2.28, 2.28, 2.29, 2.29]}, "guest_off_its_site_Å": 0.01, "largest_move_of_a_host_atom_Å": 0.18, "the_cell's_moment_μB": 0, "highest_filled_orbital": {"eV": -0.06, "percent_on_the_guest": 2}, "lowest_empty_orbital": {"eV": 2.55, "percent_on_the_guest": 1}}}}, "DD-RSH-CAM": {"moments_and_shares": "Hirshfeld's and Voronoi's, in our DFT code", "nearest_atoms_of_the_replaced_atom_Å": {"As": [2.45, 2.45, 2.45, 2.45]}, "by_charge": {"-1": {"no_atom_moved_in_this_functional": true, "nearest_atoms_Å": {"As": [2.27, 2.27, 2.28, 2.28]}, "guest_off_its_site_Å": 0.01, "largest_move_of_a_host_atom_Å": 0.18, "the_cell's_moment_μB": 0, "highest_filled_orbital": {"eV": -0.05, "percent_on_the_guest": 2}, "lowest_empty_orbital": {"eV": 2.62, "percent_on_the_guest": 1}}}}}, "structure": {"host": {"relaxed_in": "r²SCAN", "relaxed_by": "our DFT code", "cell": {"a": 4.014, "c": 5.669}, "sites": [["Ga", "1a", 0, 0, 0], ["Al", "1c", 0.5, 0.5, 0.5], ["As", "2g", 0, 0.5, 0.2507]], "starting_structure": "an ordered model of a disordered alloy, made by putting other elements into a structure from the Materials Project or the Crystallography Open Database and relaxing it with the learned potential PET-OMat"}, "defect_in_r²SCAN": {"supercell_vectors_Å": [[-4.014, -8.028, -5.669], [4.014, -8.028, 5.669], [-8.028, 4.014, 5.669]], "the_16_nearest_atoms_from_the_guest_by_charge_Å": {"-1": [["As", 0.0, -1.88, 1.28], ["As", -0.01, 1.88, 1.28], ["As", -1.87, 0.0, -1.31], ["As", 1.87, 0.0, -1.32], ["Ga", 1.95, 2.0, 2.78], ["Ga", 1.95, -2.01, 2.77], ["Ga", -1.96, 2.0, 2.77], ["Ga", -1.96, -2.0, 2.77], ["Ga", -2.0, 1.96, -2.79], ["Ga", -2.0, -1.96, -2.8], ["Ga", 2.0, 1.96, -2.8], ["Ga", 2.0, -1.96, -2.8], ["Al", -3.96, 0.01, -0.02], ["Al", 3.97, 0.0, -0.05], ["Al", 0.0, 3.98, 0.01], ["Al", -0.01, -3.98, 0.01]]}}}, "notes": {"on all the methods": ["Charges from +1 to −1 were calculated, in a supercell of 48 atoms whose images lie 10.6 Å apart. There, at one mean-value k-point, away from Γ, VASP relaxed 13 defect structures with PBEsol, and then, with r²SCAN, the best at each charge that the defect held. A relaxation stops, often at its first step in the second functional, once it is predicted to gain under 4 meV more in the first or 8 meV in the second (16 after its first step), and that gain is counted. One that runs out of steps may have up to 50 meV left. The size correction (after Kumagai and Oba) uses a static permittivity of 11.8. Of the structures in PBEsol, 4 began from random distortions, at a charge of −1. Where PBEsol left other forms near the best there, the lowest few were relaxed in r²SCAN too. That stage found no clearly lower state that is counted.", "At a charge of −1, it has 4 As at 2.28 Å, where Al had 4 As at 2.45 Å.", "Only the nearest neighbours are listed, so longer bonds may be left out.", "Every value leaves out spin–orbit coupling, which in r²SCAN narrows the host's gap by 0.10 eV (7%).", "The host was relaxed with its symmetry kept. On a coarser k-mesh that both codes took, VASP's gap with the supercell's PAW files differs from our DFT code's in HSE06 by −0.003 eV (−0.2%), and in DD-RSH-CAM by −0.003 eV (−0.2%).", "DD-RSH-CAM's share of exact exchange comes from the electronic permittivity in r²SCAN, and wasn't made self-consistent. Fitted to the screening in the random-phase approximation on r²SCAN's bands, its inverse range is 1.20 Å⁻¹.", "The search can still miss a lower structure. In 91 settled defects of a random sample, twelve further random starting structures at each charge that they held lowered the least energy at some Fermi level by over 0.1 eV in 11, in r²SCAN's first supercell. The median of those falls was 0.4 eV (17% of the gap), and the largest 1.9 eV. Counting unstable charges too, 27 of 424 states fell by over 0.1 eV. This record's values include no such further random structures.", "To scale any error here, 0.1 eV is 5.4% of this crystal's gap in HSE06. The tests and other runs of ours that the methods' notes cite mostly used earlier builds of the programs."], "on r²SCAN": ["Aligned by the mean electrostatic potential, HSE06's valence-band top lies 0.20 eV below r²SCAN's, and its conduction-band bottom 0.19 eV above r²SCAN's, whose gap is 1.45 eV with the supercell's settings. Unless it is said below, a deep level stays put while those edges move, so its depth changes by that edge's shift.", "With r²SCAN, VASP also relaxed the states that are stable or nearly so in a larger supercell, of 96 atoms whose images lie 13.9 Å apart, and corrected them likewise. That changed their energies by −0.02 eV at −1. In that cell they and the perfect crystal were last relaxed with four k-points in place of one, which by itself changed their energies by up to 0.01 eV. The results include those changes, while the structures are the first cell's. Any other charge takes the change of the nearest one that was repeated. Counting from the valence-band top, the first cell alone gave (0/−1) shallow, about 0.038 eV from the valence-band top by a hydrogen-like model.", "The level (0/−1) is shallow: no deeper state of its hole was found by a search that began in PBEsol, and a hydrogen-like model with a calculated band mass of 0.39 free-electron masses binds it by roughly 0.038 eV.", "These energies put the crystal 4 meV per atom above its competing phases of other formulas, which is within the functional's error, so it is taken as level with them, which narrows the chemical potentials' range or fixes them.", "With the Fermi level less than 1.05 eV below the conduction-band bottom its energy is below zero, so it would form until it had pushed the Fermi level back.", "The chemical potentials rest on energies at 0 K in r²SCAN, by our DFT code, of the elements, the host and any competing phases, each relaxed within its symmetry and searched for lower magnetic states in small cells. Those phases were picked from lists of known and predicted crystals by earlier calculations and learned potentials' estimates, so one may have been missed. Unmeasured cells that seem to be only the host with a little of the guest weren't counted.", "The potentials depend on a compound of which our lists have no measured structure. If it isn't really so stable, the defect would usually cost less."], "on HSE06": ["Our DFT code then relaxed the perfect cell and two of the defect's structures in HSE06, on the same lattice. The perfect cell's atoms hardly moved. The valence-band top and the gap of 1.85 eV are HSE06's by our DFT code for the crystal's own cell, whose atoms were relaxed likewise, but on a k-mesh and with its symmetry kept. That hardly changed the gap.", "At each structure's end our DFT code searched for a lower electronic state, with the net spin free. The atoms were held in that search, so it can miss a state that is lower only once they have moved. For the states that count it found none more than 0.03 eV lower.", "With r²SCAN, VASP also relaxed the states that are stable or nearly so in a larger supercell, of 96 atoms whose images lie 13.9 Å apart, and corrected them likewise. That changed their energies by −0.02 eV at −1. In that cell they and the perfect crystal were last relaxed with four k-points in place of one, which by itself changed their energies by up to 0.01 eV. HSE06 wasn't run in that cell, and its energies at those charges are given the same changes. Any other charge takes the change of the nearest one that was repeated.", "As the Fermi level rises through the gap, the defect's charge goes from 0 to −1. (0/−1) is shallow: no deeper state of its hole was found, and a hydrogen-like model with a calculated band mass of 0.39 free-electron masses binds it by roughly 0.038 eV. No positive state was found to be stable in the gap.", "Counting from the valence-band top, the study from r²SCAN's energies, in the same gap, has (0/−1) shallow, about 0.038 eV from the valence-band top by a hydrogen-like model.", "In HSE06 some of the charge is in a band at a charge of 0, so that state is left out.", "The defect's own relaxation in HSE06 gained 0.00 eV at −1.", "These further numbers aren't settled. A state at a charge of 0 isn't counted, since some of the charge is in a band. If it is counted, then by HSE06's own states, at 0 and −1, (0/−1) lies 0.19 eV above the valence-band top. The energy of so spread a hole depends on the cell. At its one k-point, the perfect crystal's highest filled level lies 0.17 eV below the valence-band top, and the hole gains up to 0.12 eV by exchange with itself.", "A shallow level's depth isn't the hybrid's own, since the model takes the mass and permittivity that the study in r²SCAN used."], "on DD-RSH-CAM": ["Our DFT code then relaxed the perfect cell and two of the defect's structures in DD-RSH-CAM, on the same lattice. The perfect cell's atoms moved by up to 0.01 Å, which gained 0.01 eV, and the defect's structures were given the same moves beforehand. The valence-band top and the gap of 2.01 eV are DD-RSH-CAM's by our DFT code for the crystal's own cell, whose atoms were relaxed likewise, but on a k-mesh and with its symmetry kept. That narrowed the gap by 0.01 eV. DD-RSH-CAM's share of exact exchange falls from 100% at short range to 10% at long range, which is the inverse of the crystal's electronic permittivity, and is half way between at 0.4 Å.", "At each structure's end our DFT code searched for a lower electronic state, with the net spin free. The atoms were held in that search, so it can miss a state that is lower only once they have moved. For the states that count it found none more than 0.03 eV lower.", "With r²SCAN, VASP also relaxed the states that are stable or nearly so in a larger supercell, of 96 atoms whose images lie 13.9 Å apart, and corrected them likewise. That changed their energies by −0.02 eV at −1. In that cell they and the perfect crystal were last relaxed with four k-points in place of one, which by itself changed their energies by up to 0.01 eV. DD-RSH-CAM wasn't run in that cell, and its energies at those charges are given the same changes. Any other charge takes the change of the nearest one that was repeated.", "As the Fermi level rises through the gap, the defect's charge goes from 0 to −1. (0/−1) is shallow: no deeper state of its hole was found, and a hydrogen-like model with a calculated band mass of 0.39 free-electron masses binds it by roughly 0.038 eV. No positive state was found to be stable in the gap.", "Counting from the valence-band top, the study from r²SCAN's energies, in HSE06's gap of 1.8 eV, has (0/−1) shallow, about 0.038 eV from the valence-band top by a hydrogen-like model.", "In DD-RSH-CAM some of the charge is in a band at a charge of 0, so that state is left out.", "The defect's own relaxation in DD-RSH-CAM gained 0.00 eV at −1.", "These further numbers aren't settled. A state at a charge of 0 isn't counted, since some of the charge is in a band. If it is counted, then by DD-RSH-CAM's own states, at 0 and −1, (0/−1) lies 0.27 eV above the valence-band top. The energy of so spread a hole depends on the cell. At its one k-point, the perfect crystal's highest filled level lies 0.16 eV below the valence-band top, and the hole gains up to 0.19 eV by exchange with itself.", "A shallow level's depth isn't the hybrid's own, since the model takes the mass and permittivity that the study in r²SCAN used."]}, "run_times": ["HSE06 single point, with a search for lower states, in our DFT code (48 atoms): 100 s on 8 vCPUs (AMD EPYC).", "HSE06 relaxation, with a search for lower states, in our DFT code, 3 runs (48 atoms): 65 to 414 s each on 8 vCPUs (AMD EPYC, Intel Xeon).", "HSE06 band edges of the host in our DFT code (4 atoms): 5 s on 16 vCPUs (AMD EPYC).", "HSE06 relaxation of the host's own cell in our DFT code (4 atoms): 9 s on 8 vCPUs (AMD EPYC).", "HSE06 band edges of the host in our DFT code (4 atoms): 15 s on 8 vCPUs (Intel Xeon).", "DD-RSH-CAM single point, with a search for lower states, in our DFT code (48 atoms): 183 s on 8 vCPUs (AMD EPYC).", "DD-RSH-CAM relaxation, with a search for lower states, in our DFT code, 3 runs (48 atoms): 120 to 254 s each on 8 vCPUs (AMD EPYC, Intel Xeon).", "DD-RSH-CAM band edges of the host in our DFT code (4 atoms): 6 s on 16 vCPUs (AMD EPYC).", "DD-RSH-CAM relaxation of the host's own cell in our DFT code (4 atoms): 11 s on 8 vCPUs (AMD EPYC).", "DD-RSH-CAM band edges of the host in our DFT code (4 atoms): 22 s on 8 vCPUs (Intel Xeon).", "HSE06 single point of a reference in our DFT code, 2 runs (1 to 2 atoms): 11 to 12 s each on 8 vCPUs (AMD EPYC).", "r²SCAN single point, with a search for lower states, in our DFT code, 2 runs (48 atoms): 27 to 72 s each on 8 vCPUs (AMD EPYC).", "r²SCAN single point of a reference in our DFT code, 2 runs (1 to 2 atoms): 2 to 4 s each on 8 vCPUs (AMD EPYC)."]}